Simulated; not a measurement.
{"formula": "Pd8InTe2", "space_group": "C2/m", "property": "electric field gradients and quadrupole couplings", "method": {"name": "r²SCAN", "program": "our DFT code", "known_error": "In our tests on 74 crystals, 83 quadrupole couplings of various elements lay typically 10% from the measured ones, and within 25% four times in five, though small ones can be far off."}, "notes": ["The gradients are for atoms at rest. Vzz is the tensor's principal value of largest size. A coupling is the size of eQVzz/h, for the isotope's tabulated quadrupole moment Q (Stone, IAEA, INDC(NDS)-0833, 2021). A site's number counts its element's sites in the structure's order.", "Spin–orbit coupling is left out, which can move the gradients at and beside In and Te. In our tests it moved some heavy elements' by next to nothing, and Bi's in Bi₂Se₃ by over half."], "caution": "Some of these results are doubtful; see the notes after them.", "structure": {"cell": {"a": 15.335, "b": 4.105, "c": 6.349, "beta": 109.24}, "sites": [["Pd", "4i", 0.0857, 0, 0.4564], ["Pd", "4i", 0.1776, 0, 0.9361], ["Pd", "4i", 0.3611, 0, 0.7973], ["Pd", "4i", 0.4634, 0, 0.2576], ["In", "2a", 0, 0, 0], ["Te", "4i", 0.3073, 0, 0.338]], "relaxed_in": "r²SCAN", "starting_structure": "a calculated one from the Alexandria database"}, "values": {"sites": {"Pd1": {"Vzz_1e21_V_per_m2": -3.58, "asymmetry": 0.62, "isotope": "105Pd", "quadrupole_coupling_size_MHz": 57.2, "highest_NQR_line_MHz": 16.1}, "Pd2": {"Vzz_1e21_V_per_m2": 3.32, "asymmetry": 0.09, "isotope": "105Pd", "quadrupole_coupling_size_MHz": 53.0, "highest_NQR_line_MHz": 15.9}, "Pd3": {"Vzz_1e21_V_per_m2": 3.47, "asymmetry": 0.51, "isotope": "105Pd", "quadrupole_coupling_size_MHz": 55.4, "highest_NQR_line_MHz": 15.9}, "Pd4": {"Vzz_1e21_V_per_m2": 3.48, "asymmetry": 0.43, "isotope": "105Pd", "quadrupole_coupling_size_MHz": 55.5, "highest_NQR_line_MHz": 16.1}, "In": {"Vzz_1e21_V_per_m2": -4.02, "asymmetry": 0.71, "Vzz_axis": "at 14° to its shortest bond (to Pd)", "isotope": "115In", "quadrupole_coupling_size_MHz": 75.0, "highest_NQR_line_MHz": 12.0}, "Te": {"Vzz_1e21_V_per_m2": -7.42, "asymmetry": 0.8}}}, "ground_state": {"method": "r²SCAN", "program": "our DFT code", "energy_above_hull_meV_per_atom": 10, "magnetic_order": "none"}, "notes_on_the_results": {"notes": ["By Löwdin's projections, In's p orbital along the axis of Vzz holds 0.73 electrons, and the two across it 0.69 each on average. These counts move charge from anions to cations, so they compare only between sites with like neighbours, and to about 0.03 electron. In our tests an imbalance of under 0.2 electron followed the gradient poorly.", "The gradient at Pd1, Pd2, Pd3 and Pd4 is what is left of large parts that cancel. In our repeats of gradients over 0.3 × 10²¹ V/m² that passed our other checks, our DFT code's and VASP's sizes differed by over a quarter at 3 of 36 sites of Pd and 12 of 55 of Pt.", "At Pd1, Pd2, Pd3, Pd4 and Te, a coarser mesh of k-points may change the gradient by up to a quarter, or by 0.04 × 10²¹ V/m² where it is small.", "Where the asymmetry is near 1, Vzz's sign and axis say little."]}, "run_times": {"this_property": ["Our DFT code, r²SCAN single point with electric field gradients, 2 runs (11 atoms): 16 s (512 k-points) and 29 s (1,080 k-points) on 16 vCPUs (AMD EPYC).", "Our DFT code, r²SCAN single point (11 atoms, 512 k-points): 23 s on 16 vCPUs (AMD EPYC).", "Together these used 18 vCPU-minutes."]}}